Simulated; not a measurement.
{"formula": "Sc2NiIn", "space_group": "P4/mmm", "property": "Bader charges", "method": {"name": "r²SCAN, with Bader's analysis of the density", "program": "our DFT code", "known_error": "In our tests on over 100 crystals, our DFT code's and VASP's mean charges of an element differed by 0.01 e in the median, and by about 0.3 e at most, in perchlorates, where our DFT code's match a calculation with all the electrons."}, "notes": ["A Bader charge is not an oxidation state: in a salt it's usually smaller, and in an alloy it also counts how the atoms share the space.", "Our own script averages the atoms' charges, and gives any maximum of the density on a bond between two like atoms of a non-metal or metalloid to those atoms.", "Electrons between the atoms, as in an electride, count as an atom's unless the density has a maximum there."], "structure": {"cell": {"a": 3.225, "c": 7.303}, "sites": [["Sc", "2g", 0, 0, 0.2072], ["Ni", "1c", 0.5, 0.5, 0], ["In", "1d", 0.5, 0.5, 0.5]], "relaxed_in": "r²SCAN", "starting_structure": "a calculated one from the Alexandria database"}, "values": {"mean_charges_e": {"Sc": 1.43, "Ni": -1.69, "In": -1.17}, "mean_basin_volumes_Å3": {"Sc": 12.0, "Ni": 22.2, "In": 29.7}}, "ground_state": {"method": "r²SCAN", "program": "our DFT code", "energy_above_hull_meV_per_atom": 29, "magnetic_order": "none"}, "run_times": {"this_property": ["Our DFT code, r²SCAN single point with Bader charges (4 atoms, 2,700 k-points): 32 s on 4 vCPUs (Intel Xeon)."]}}